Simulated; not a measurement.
{"title": "On fluorinated rutile SnO₂(110), with 9.3 F per nm², one Sn atom takes 2 H in exchange for the surface's halide", "sort": "ligand exchange", "process": "A model of a step in thermal atomic layer etching. Materials and reagents are varied systematically, so this pair needn't be a known or workable etch.", "surface": "fluorinated rutile SnO₂(110), with 9.3 F per nm². The reacting atom is one of the top Sn atoms, chosen for its bonds to F. It starts with 5 O and 1 F as neighbours, of which 1 F is terminal.", "notation": "Each energy is that of its equation's right side less the left, so it's negative where energy is released. What isn't in square brackets is a gas.", "series": [{"series": "On fluorides and fluorinated surfaces, a metal atom takes 2 H in exchange for the surface's halide", "what_changes": "the surface", "here": "fluorinated rutile SnO₂(110), with 9.3 F per nm²"}, {"series": "On fluorinated rutile SnO₂(110), with 9.3 F per nm², one Sn atom takes 2 of an anionic ligand in exchange for the surface's halide", "what_changes": "the ligand", "here": "H"}, {"series": "On fluorinated rutile SnO₂(110), with 9.3 F per nm², one Sn atom takes one H after another", "what_changes": "their number", "here": 2}], "method": {"slab": "The slab was cut from the bulk crystal, with 4 trilayers, of which the lowest 2 are held. Some of the top layer's O were each exchanged for two F, at places that were sought with the learned potential PET-MAD and ranked in r²SCAN+rVV10. Its back has the same ending, which is held too. For this record DFT relaxed all but the 78 held atoms of the slab's 156 (Sn₄₈O₈₄F₂₄), in a periodic cell of 11.71 by 11.71 Å at 70° (1.29 nm²) that is 35 Å high.", "dft": "Plane-wave PAW DFT in our DFT code, with a cutoff of 570 eV (around which the plane waves fade out), the Γ point alone, Gaussian smearing of 0.02 eV and a dipole correction. Each gas is one molecule in a box, at the same cutoff. Structures were converged on r²SCAN+rVV10's own forces, to 0.03 eV/Å unless a doubt says otherwise, by our optimiser, in which a learned potential only chooses the next point. Each energy is then a single point with a search for lower electronic states, magnetic ones included. The values in HSE06-D3(BJ), rev-vdW-DF2, RPBE and ωB97M-V are such single points on r²SCAN+rVV10's structures, and not those methods' own minima or saddles. RPBE has no dispersion term, so can put a state that dispersion binds, as it does a large adsorbed molecule, far too high.", "search": "Each changed surface was searched with the potential PET-MAD-S 1.6, learned from r²SCAN without spin, with D3(BJ) added, in 144 to 768 relaxations from random starts, short hot dynamics, ligands placed anew and hops of anions. Only forms in which every ligand is whole and bonded to the reacting atom, and no other metal atom has moved by over 1.6 Å, were counted. Those counts include a deeper search, from new starts and with more moves of anions, for the surface with 2 H on its Sn atom and 2 F fewer and the surface without its Sn atom and 4 F. The vacancy was also searched without the limit on moves, which gained 0.1 eV at most. Molecules' shapes and spins were searched with the learned potential OrbMol-v2. DFT relaxed the lowest one or few of each, and its own lowest is given. A lower form may exist."}, "known_errors": ["This sort missed our check against the temperatures at which chlorosilanes and TiCl₄ begin to etch fluoride powders, which tests only an order. Over 17 cases, the energy of an atom's whole removal from one flat face in r²SCAN+rVV10 put 28 of 38 like pairs (74%) in the measured order, where the mark was 75% and chance gives 50%. Those cases rest on seven slabs, and no other ligand or sort of surface was tested.", "A search with twice the effort and another seed led DFT to a form of one of the changed surfaces over 0.1 eV lower in 11 of 46 repeated cases (by up to 1.33 eV). Those repeats were made without any deeper search. On halides, slabs with 1.5 to 2.1 times the atoms changed 12 cases' energies by 0.076 eV on average (2.1% of their mean size), and by at most 0.22. VASP, on the same structures and where it found the same total moments, changed 26 cases' energies by 0.035 eV on average (1.3% of their mean size), and by at most 0.18. A finer k-mesh changed 24 cases' energies by 0.007 eV on average (0.2% of their mean size), and by at most 0.08.", "With two or more ligands on the atom, one search alone can miss a far lower form. ", "Molecules and crystals passed our check of the changes between like cases, against measured or tabulated enthalpies, which include the vibrations that these energies lack. r²SCAN+rVV10's mean errors, with their shares of the enthalpies' mean size, were 0.17 eV (5%) for 19 sublimations of halides, 0.10 eV (9%) for 13 gaseous dimers and adducts, 0.31 eV (33%) for 9 gas reactions that each exchange two to four F for Cl (half of it from InF₃ alone) and 0.33 eV (35%) for 4 reactions that form gaseous acetylacetonates. In the first two groups its values mostly lie above the enthalpies. On r²SCAN+rVV10's structures the four shares were 4, 8, 50 and 52% in HSE06-D3(BJ); 11, 10, 39 and 46% in rev-vdW-DF2; 43, 42, 41 and 53% in RPBE; 4, 5, 35 and 24% in ωB97M-V.", "Energies are electronic ones, extrapolated to no smearing, with no zero-point, thermal or entropy terms and no spin–orbit coupling. They hold for this slab and coverage, and the slab's size wasn't varied for this case.", "These are differences between minima. No barrier was calculated, nor any decomposition of the ligands, and each gas is the one written molecule, though some would condense or form larger ones."], "doubts": ["Binding on this face changes with the number of layers. On the bare slab, split water is bound about 0.1 eV (6%) more weakly than with five or six."], "values": [{"quantity": "energy to take up the last ligand from its acid", "definition": "[the surface with 1 H on its Sn atom and 1 F fewer] + H₂ → [the surface with 2 H on its Sn atom and 2 F fewer] + HF", "eV": {"r²SCAN+rVV10": 2.58, "HSE06-D3(BJ)": 2.25, "rev-vdW-DF2": 2.25, "RPBE": 1.95, "ωB97M-V": 2.57}, "agreement": "The 4 methods with dispersion agree on the sign, and span 0.33 eV, or 13% of r²SCAN+rVV10's value. RPBE, without dispersion, has the same sign as r²SCAN+rVV10."}, {"quantity": "energy for the atom to leave with its ligands", "definition": "[the surface with 2 H on its Sn atom and 2 F fewer] → [the surface without its Sn atom and 4 F] + SnH₂F₂", "eV": {"r²SCAN+rVV10": 3.45, "HSE06-D3(BJ)": 3.43, "rev-vdW-DF2": 2.55, "RPBE": 0.83, "ωB97M-V": 3.38}, "agreement": "The 4 methods with dispersion agree on the sign, and span 0.90 eV, or 26% of r²SCAN+rVV10's value. RPBE, without dispersion, has the same sign as r²SCAN+rVV10."}, {"quantity": "energy for the atom to leave as its plain halide", "definition": "[the starting surface] → [the surface without its Sn atom and 4 F] + SnF₄", "eV": {"r²SCAN+rVV10": 5.96, "HSE06-D3(BJ)": 5.73, "rev-vdW-DF2": 4.69, "RPBE": 2.67, "ωB97M-V": 5.98}, "agreement": "The 4 methods with dispersion agree on the sign, and span 1.29 eV, or 22% of r²SCAN+rVV10's value. RPBE, without dispersion, has the same sign as r²SCAN+rVV10."}, {"quantity": "energy of the whole removal from this site", "definition": "[the starting surface] + 2 H₂ → [the surface without its Sn atom and 4 F] + SnH₂F₂ + 2 HF", "eV": {"r²SCAN+rVV10": 6.51, "HSE06-D3(BJ)": 5.91, "rev-vdW-DF2": 5.13, "RPBE": 3.03, "ωB97M-V": 6.29}, "agreement": "The 4 methods with dispersion agree on the sign, and span 1.38 eV, or 21% of r²SCAN+rVV10's value. RPBE, without dispersion, has the same sign as r²SCAN+rVV10."}, {"quantity": "energy to take up the last ligand from another reagent", "definition": "[the surface with 1 H on its Sn atom and 1 F fewer] + SiH₄ → [the surface with 2 H on its Sn atom and 2 F fewer] + SiH₃F", "eV": {"r²SCAN+rVV10": 1.42, "HSE06-D3(BJ)": 1.25, "rev-vdW-DF2": 1.15, "RPBE": 0.97, "ωB97M-V": 1.47}, "agreement": "The 4 methods with dispersion agree on the sign, and span 0.32 eV, or 23% of r²SCAN+rVV10's value. RPBE, without dispersion, has the same sign as r²SCAN+rVV10."}, {"quantity": "energy of the whole removal from this site by that reagent", "definition": "[the starting surface] + 2 SiH₄ → [the surface without its Sn atom and 4 F] + SnH₂F₂ + 2 SiH₃F", "eV": {"r²SCAN+rVV10": 4.2, "HSE06-D3(BJ)": 3.91, "rev-vdW-DF2": 2.93, "RPBE": 1.09, "ωB97M-V": 4.08}, "agreement": "The 4 methods with dispersion agree on the sign, and span 1.27 eV, or 30% of r²SCAN+rVV10's value. RPBE, without dispersion, has the same sign as r²SCAN+rVV10."}], "notes": ["In the search for the surface with 1 H on its Sn atom and 1 F fewer, the learned potential met a form 1.93 eV below its own lowest, in which a ligand broke up or bonded to another atom than a metal's, and which DFT didn't calculate. That form was passed over, so the state may be metastable.", "In the search for the surface with 2 H on its Sn atom and 2 F fewer, the learned potential met a form 3.39 eV below its own lowest, in which a ligand broke up or bonded to another atom than a metal's, and which DFT didn't calculate. That form was passed over, so the state may be metastable.", "With 2 H, 1 of the surface's own O has changed site. That state's energy includes this, on which the methods can differ much."], "states": {"about": "All of these are r²SCAN+rVV10's, unless a key names another method. An atom's number is its place in the cell, and a bonded neighbour is any atom within about 1.3 times the sum of the covalent radii. A slab's gap and edges are those of the whole thin slab at its k-points, surface states and underside included, so they aren't the material's own. Where a molecule has no bound empty level, its LUMO is a state of its box. The dipole is the whole cell's, and is positive where its positive end is on top. Numbers differ from state to state. Positions are those of the reacting atom, its ligands and their bonded neighbours, or of the atoms around a vacancy, with the vacuum along +z.", "each": [{"state": "the starting surface", "formula": "Sn₄₈O₈₄F₂₄", "bonded_neighbours_Å": {"Sn139": "F151 1.90, O109 2.09, O123 2.09, O131 2.09, O127 2.09, O121 2.09"}, "bonds_that_tie_it_to_the_surface_Å": {"Sn139": [2.09, 2.09, 2.09, 2.09, 2.09]}, "bader_charges_e": {"Sn139": 2.65}, "gap_eV": {"r²SCAN+rVV10": 2.17, "HSE06-D3(BJ)": 3.29}, "band_edges_from_the_vacuum_eV": {"r²SCAN+rVV10": {"highest_filled": -9.93, "lowest_empty": -7.76}, "HSE06-D3(BJ)": {"highest_filled": -10.93, "lowest_empty": -7.64}}, "dipole_e_Å": -0.01, "positions_Å": "O109 7.16 0.92 16.07; O121 9.24 0.74 18.04; O123 6.62 -1.09 18.04; O127 5.08 1.10 18.04; O131 7.70 2.94 18.04; Sn139 7.16 0.92 18.15; F151 7.16 0.92 20.05"}, {"state": "the surface with 1 H on its Sn atom and 1 F fewer", "formula": "Sn₄₈HO₈₄F₂₃", "bonded_neighbours_Å": {"Sn139": "H156 1.70, O123 2.12, O127 2.12, O121 2.12, O131 2.12, O109 2.12"}, "bonds_that_tie_it_to_the_surface_Å": {"Sn139": [2.12, 2.12, 2.12, 2.12, 2.12]}, "ligands'_bonds_to_metal_atoms_Å": ["H: H156–Sn139 1.70"], "rise_from_its_starting_place_Å": 0.08, "bader_charges_e": {"Sn139": 2.32, "H156": -0.25}, "gap_eV": {"r²SCAN+rVV10": 2.11, "HSE06-D3(BJ)": 2.92}, "dipole_e_Å": 0.25}, {"state": "the surface with 2 H on its Sn atom and 2 F fewer", "formula": "Sn₄₈H₂O₈₄F₂₂", "bonded_neighbours_Å": {"Sn139": "H155 1.69, O123 2.03, O109 2.07, O121 2.11, O127 2.12"}, "bonds_that_tie_it_to_the_surface_Å": {"Sn139": [2.03, 2.07, 2.11, 2.12]}, "ligands'_bonds_to_metal_atoms_Å": ["H: H155–Sn139 1.69", "H: H156–Sn136 2.08, H156–Sn139 2.31, H156–Sn144 2.03"], "rise_from_its_starting_place_Å": 0.02, "bader_charges_e": {"Sn139": 2.22, "H155": -0.2, "H156": -0.51, "sum over the ligands": -0.71}, "gap_eV": {"r²SCAN+rVV10": 1.94, "HSE06-D3(BJ)": 2.94}, "band_edges_from_the_vacuum_eV": {"r²SCAN+rVV10": {"highest_filled": -9.29, "lowest_empty": -7.35}, "HSE06-D3(BJ)": {"highest_filled": -10.16, "lowest_empty": -7.21}}, "dipole_e_Å": 0.23, "positions_Å": "O109 7.16 0.96 16.11; O121 9.25 0.74 17.99; O123 6.61 -1.14 18.05; O127 5.06 1.07 17.98; Sn136 6.58 4.69 18.01; Sn139 7.15 0.82 18.17; Sn144 9.81 2.75 18.11; H155 7.19 1.28 19.80; H156 7.82 3.01 17.90"}, {"state": "H₂", "formula": "H₂", "bonded_neighbours_Å": {"H1": "H2 0.74"}, "bader_charges_e": {"H1": 0.0, "H2": 0.0}}, {"state": "HF", "formula": "HF", "bonded_neighbours_Å": {"H1": "F2 0.92"}, "bader_charges_e": {"H1": 0.72, "F2": -0.72}}, {"state": "the surface without its Sn atom and 4 F", "formula": "Sn₄₇O₈₄F₂₀", "other_starts_relaxed_by_dft_lie_higher_by_eV": [0.21, 0.46], "bonded_neighbours_Å": {"O109": "Sn85 1.97, Sn90 1.98", "O121": "Sn135 1.94, Sn143 1.95", "O131": "Sn136 1.94, Sn143 1.95", "O123": "Sn139 1.95, Sn133 1.95", "O127": "Sn139 1.95, Sn134 1.95", "Sn139": "O123 1.95, O127 1.95, O110 2.01, O126 2.16, O129 2.16", "Sn143": "O131 1.95, O121 1.95, O111 2.01, O122 2.11, O132 2.11", "Sn133": "O123 1.95, O128 2.04, O117 2.05, O115 2.06, F144 2.09, F149 2.15"}, "gap_eV": {"r²SCAN+rVV10": 1.68, "HSE06-D3(BJ)": 2.74}, "dipole_e_Å": 1.01, "positions_Å": "O109 7.17 0.92 16.01; O121 9.44 0.78 18.42; O123 6.51 -1.29 18.44; O127 4.86 1.07 18.44; O131 7.81 3.11 18.42; Sn133 7.75 -2.73 18.02; Sn139 4.66 -0.83 18.03; Sn143 9.67 2.67 18.02"}, {"state": "SnH₂F₂", "formula": "SnH₂F₂", "bonded_neighbours_Å": {"Sn1": "H3 1.70, H2 1.70, F5 1.91, F4 1.91"}, "bader_charges_e": {"Sn1": 2.02, "H2": -0.29, "H3": -0.29, "F4": -0.73, "F5": -0.73}, "homo_lumo_gap_eV": {"r²SCAN+rVV10": 7.12, "HSE06-D3(BJ)": 8.05}, "positions_Å": "Sn1 8.01 8.16 7.76; H2 9.23 9.13 7.08; H3 6.77 7.42 6.87; F4 7.17 9.20 9.13; F5 8.88 6.78 8.76"}, {"state": "SnF₄", "formula": "SnF₄", "bonded_neighbours_Å": {"Sn1": "F5 1.88, F4 1.88, F2 1.88, F3 1.88"}, "bader_charges_e": {"Sn1": 2.72, "F5": -0.68}}, {"state": "SiH₄", "formula": "SiH₄", "bonded_neighbours_Å": {"Si1": "H2 1.48, H4 1.48, H3 1.48, H5 1.48"}, "bader_charges_e": {"Si1": 2.77, "H5": -0.69}}, {"state": "SiH₃F", "formula": "SiH₃F", "bonded_neighbours_Å": {"Si1": "H3 1.48, H2 1.48, H4 1.48, F5 1.60"}, "bader_charges_e": {"Si1": 2.96, "H4": -0.7, "F5": -0.87}}]}, "run_times": ["r²SCAN+rVV10 relaxation in our DFT code, with the learned potential PET-MAD choosing the steps, 8 runs (151 to 156 atoms): 72 to 251 s each on 16 vCPUs (AMD EPYC, Intel Xeon).", "r²SCAN+rVV10 single point in our DFT code, with a search for lower electronic states, 8 runs (151 to 156 atoms): 98 to 173 s each on 16 vCPUs (AMD EPYC, Intel Xeon).", "search for low forms with the learned potential PET-MAD and D3(BJ), 7 runs (151 to 156 atoms): 1,248 to 5,797 s each on 16 vCPUs (AMD EPYC, Intel Xeon).", "search for low forms with the learned potential PET-MAD and D3(BJ) (156 atoms): 2,001 s on 32 vCPUs (Intel Xeon).", "rev-vdW-DF2 single point in our DFT code, with a search for lower electronic states, 5 runs (151 to 156 atoms): 67 to 197 s each on 16 vCPUs (AMD EPYC, AMD EPYC 9755, Intel Xeon).", "RPBE single point in our DFT code, with a search for lower electronic states, 5 runs (151 to 156 atoms): 55 to 121 s each on 16 vCPUs (AMD EPYC, Intel Xeon, Intel Xeon 6975P-C).", "HSE06-D3(BJ) single point in our DFT code, with a search for lower electronic states (156 atoms): 15 s on one H200.", "ωB97M-V single point in our DFT code, with a search for lower electronic states (156 atoms): 35 s on one H200.", "HSE06-D3(BJ) single point in our DFT code, with a search for lower electronic states, 2 runs (156 atoms): 18 to 20 s each on one H100.", "ωB97M-V single point in our DFT code, with a search for lower electronic states, 2 runs (156 atoms): 38 to 45 s each on one H100.", "search for a molecule's low forms with the learned potential OrbMol-v2, 6 runs (2 to 5 atoms): 11 to 16 s each on 8 vCPUs (AMD EPYC, Intel Xeon).", "r²SCAN+rVV10 relaxation of a molecule in our DFT code, with the learned potential OrbMol-v2 choosing the steps, 6 runs (2 to 5 atoms): 10 to 50 s each on 16 vCPUs (AMD EPYC, Intel Xeon).", "r²SCAN+rVV10 single point of a molecule in our DFT code, with a search for lower electronic states, 6 runs (2 to 5 atoms): 32 to 86 s each on 8 vCPUs (AMD EPYC, Intel Xeon).", "rev-vdW-DF2 single point of a molecule in our DFT code, with a search for lower electronic states, 6 runs (2 to 5 atoms): 16 to 42 s each on 8 vCPUs (AMD EPYC, Intel Xeon).", "RPBE single point of a molecule in our DFT code, with a search for lower electronic states, 6 runs (2 to 5 atoms): 8 to 21 s each on 8 vCPUs (AMD EPYC, Intel Xeon).", "HSE06-D3(BJ) single point of a molecule in our DFT code, with a search for lower electronic states, 5 runs (2 to 5 atoms): 19 to 51 s each on 8 vCPUs (AMD EPYC, Intel Xeon).", "ωB97M-V single point of a molecule in our DFT code, with a search for lower electronic states, 5 runs (2 to 5 atoms): 66 to 215 s each on 8 vCPUs (AMD EPYC, Intel Xeon).", "HSE06-D3(BJ) single point in our DFT code, with a search for lower electronic states, 2 runs (151 atoms): 732 to 964 s each on 16 vCPUs (AMD EPYC, Intel Xeon).", "ωB97M-V single point in our DFT code, with a search for lower electronic states, 2 runs (151 atoms): 1,204 to 1,850 s each on 16 vCPUs (AMD EPYC, Intel Xeon).", "HSE06-D3(BJ) single point of a molecule in our DFT code, with a search for lower electronic states (5 atoms): 10 s on one H200.", "ωB97M-V single point of a molecule in our DFT code, with a search for lower electronic states (5 atoms): 13 s on one H200."]}